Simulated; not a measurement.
{"formula": "MnO", "space_group": "Fm-3m", "property": "the electronic and static permittivities, Born charges and optical vibrations at Γ", "method": {"name": "the dielectric response, starting from the crystal as relaxed in r²SCANh", "program": "our DFT code", "run_in": "PBEsol+U", "as_run": ["Perturbation theory here doesn't take r²SCANh with spin, so the crystal was relaxed again in PBEsol+U, with a U of 3.9 eV on Mn. Its cell is then 2.2% larger, and its gap on the k-mesh is 1.64 eV."], "in_general": "Perturbation theory gives the electronic permittivity and Born charges, without dispersion corrections. Where it can't take the ground state's functional, the crystal is relaxed in another. Harmonic vibrations give the ions' part. Against measurements, r²SCAN's electronic permittivity was typically 5% off (HSE06's 2%), at worst 31% high or 66% low, and the top frequency 3%. Across 120 crystals, r²SCAN's static permittivity was typically 4% off below 20, and 21% above. Our DFT code gives the electrons' response and force constants. A repeat uses VASP. Our own scripts take slopes where VASP gives only forces or Berry phases, impose symmetry and sum rules, find the modes, and apply Gonze and Lee's formulas.", "caveats": ["In our tests on other crystals, without a U, PBEsol's electronic permittivity was typically 10% above measurement, and more at narrow gaps."]}, "notes": ["Our DFT code calculated the response to a field and the vibrations at Γ by perturbation theory in PBEsol+U, for the relaxed crystal, in its magnetic order and averaged over that order's domains."], "structure": {"cell": {"a": 4.415}, "sites": [["Mn", "4a", 0, 0, 0], ["O", "4b", 0.5, 0.5, 0.5]], "relaxed_in": "r²SCANh", "starting_structure": "a measured one from the Crystallography Open Database"}, "values": {"electronic_permittivity": 5.21, "static_permittivity": 22.0, "refractive_index": 2.284, "birefringence": 0, "lowest_optical_vibration_at_Γ_in_cm⁻¹": 250, "highest_vibration_at_Γ_without_the_longitudinal_shift_in_cm⁻¹": 250, "highest_vibration_at_Γ_with_the_longitudinal_shift_in_cm⁻¹": 513}, "notes_on_the_results": {"notes": ["Perturbation theory here doesn't take r²SCANh with spin, so the crystal was relaxed again in PBEsol+U, with a U of 3.9 eV on Mn. Its cell is then 2.2% larger, and its gap on the k-mesh is 1.64 eV. In our tests on other crystals, without a U, PBEsol's electronic permittivity was typically 10% above measurement, and more at narrow gaps.", "Electronic permittivity ε∞, with the ions held: 5.21. Well below the gap and above the vibrations, the mean gives a refractive index of 2.284.", "Born charges in e, as means over directions: Mn +2.41, O −2.41.", "Static permittivity, with the ions free and the cell held: 22.0. The ions' part comes from the vibration at 250 cm⁻¹, whose kinetic energy is 77% O and 23% Mn.", "Optical vibrations at Γ, without the longitudinal shift, in cm⁻¹: 250* (×3). Those marked * are infrared-active. With the field that a long polar wave brings, the highest frequency in any direction is 513 cm⁻¹."]}, "run_times": {"this_calculation": ["Our DFT code, PBEsol+U single point, 2 runs (4 atoms, spin-polarised): 1 s (196 k-points) and 3 s (864 k-points) on 4 vCPUs (Intel Xeon).", "Our DFT code, PBEsol+U relaxation (4 atoms, 196 k-points, spin-polarised, 5 steps): 4 s on 4 vCPUs (Intel Xeon).", "Our DFT code, PBEsol+U single point with band energies, 2 runs (4 atoms, 864 k-points, spin-polarised): 3 s (bands at 18 k-points) and 5 s (bands at 150 k-points) on 4 vCPUs (Intel Xeon).", "Our DFT code, PBEsol+U DFPT Γ-point phonons, permittivity and Born charges with their ground state (4 atoms, 432 k-points, 576-point k-mesh for the field's response in a reduced basis, spin-polarised): 1.9 min on 4 vCPUs (Intel Xeon).", "Together these used 8.7 vCPU-minutes."]}}